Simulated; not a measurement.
{"formula": "CaV2O2F8", "space_group": "C2/m", "property": "Seebeck coefficient against doping and temperature", "of": {"carriers": "electrons"}, "method": {"name": "Boltzmann equation at a constant relaxation time, on HSE06's bands with spin–orbit coupling, as our own script fitted them to its levels and r²SCAN's", "program": "The DFT code and BoltzTraP2 26.3.1", "known_error": "In our only tests with gaps over 1 eV in r²SCAN, on three oxides and TiCoSb, whose gaps reach 2.2 eV, it fell short of all 14 measured coefficients, typically by a third."}, "notes": ["BoltzTraP2 interpolated the bands from 215 k-points that symmetry leaves distinct, and misses further points near the edges by about 2 meV.", "Each mass is that of one parabolic band with as many electrons and the same conductivity or Seebeck coefficient.", "While one sign of carrier conducts, the coefficient depends on how the relaxation time changes with energy, and not on its length. The second set of values has scattering in proportion to the density of states, which in doped crystals missed measurements by more, nearly always falling short, and sometimes had the wrong sign.", "Doping only moves the Fermi level in the static crystal's bands, which is crude at 10²¹ per cm³. Phonon drag and polarons are left out, and whether the crystal can be so doped or so heated isn't calculated.", "The remaining notes are on the crystal's structure and ground state.", "In our tests on thirteen oxides of pentavalent V, the gap in r²SCAN was from 13% narrower than the measured one to 30% wider, and more often wider."], "caution": "Some of these results are doubtful; see the notes after them.", "structure": {"cell": {"a": 7.203, "b": 7.286, "c": 7.346, "beta": 114.72}, "sites": [["Ca", "2a", 0, 0, 0], ["V", "4i", 0.3471, 0, 0.7496], ["O", "4i", 0.3286, 0, 0.5317], ["F", "4i", 0.0877, 0, 0.7233], ["F", "4i", 0.3722, 0, 0.0897], ["F", "8j", 0.1428, 0.2565, 0.1939]], "relaxed_in": "r²SCAN+rVV10", "starting_structure": "a guess, made by putting other elements into another crystal's structure, and relaxing or resizing it with learned potentials"}, "values": {"net_doping_per_cm3": [1e+18, 1e+19, 1e+20, 1e+21], "seebeck_coefficient_microvolt_per_K": {"300 K": [-796, -598, -400, -208], "600 K": [-845, -647, -448, -249], "900 K": [-856, -658, -459, -258]}, "seebeck_coefficient_with_scattering_by_density_of_states_microvolt_per_K": {"300 K": [-732, -534, -336, -144], "600 K": [-809, -611, -412, -214], "900 K": [-835, -636, -438, -238]}, "seebeck_coefficient_by_axis_microvolt_per_K": {"best conducting": {"300 K": [-795, -596, -399, -208], "600 K": [-846, -647, -449, -249], "900 K": [-857, -658, -460, -259]}, "second": {"300 K": [-798, -600, -402, -210], "600 K": [-845, -647, -448, -248], "900 K": [-856, -657, -459, -258]}, "third": {"300 K": [-788, -590, -393, -201], "600 K": [-838, -640, -441, -241], "900 K": [-851, -652, -454, -253]}}, "conductivity_over_relaxation_time_1e18_per_ohm_m_s": {"300 K": [0.0018, 0.018, 0.18, 1.6], "600 K": [0.00099, 0.0099, 0.098, 0.93], "900 K": [0.00067, 0.0067, 0.067, 0.64]}, "conductivity_over_relaxation_time_by_axis_1e18_per_ohm_m_s": {"best conducting": {"300 K": [0.0027, 0.027, 0.27, 2.4], "600 K": [0.0015, 0.015, 0.15, 1.4], "900 K": [0.001, 0.01, 0.1, 0.95]}, "second": {"300 K": [0.0027, 0.027, 0.26, 2.4], "600 K": [0.0014, 0.014, 0.14, 1.4], "900 K": [0.00098, 0.0098, 0.097, 0.93]}, "third": {"300 K": [9.5e-05, 0.00095, 0.0094, 0.084], "600 K": [4.8e-05, 0.00048, 0.0048, 0.045], "900 K": [3.2e-05, 0.00032, 0.0032, 0.03]}}, "fermi_level_above_the_conduction_band_bottom_eV": {"300 K": [-0.19, -0.13, -0.07, 0.0], "600 K": [-0.43, -0.31, -0.19, -0.07], "900 K": [-0.69, -0.51, -0.33, -0.15]}, "conductivity_mass_in_electron_masses": {"300 K": [15, 15, 16, 17], "600 K": [29, 29, 29, 30], "900 K": [42, 42, 42, 44]}, "seebeck_mass_in_electron_masses": {"300 K": [10, 10, 10, 10], "600 K": [7.6, 7.6, 7.6, 7.2], "900 K": [5.5, 5.5, 5.5, 5.2]}, "highest_power_factor_over_relaxation_time_1e10_W_per_m_K2_s": {"300 K": 7.1, "600 K": 5.7, "900 K": 4.2}, "doping_at_that_power_factor_per_cm3": {"300 K": 1e+21, "600 K": 1e+21, "900 K": 1e+21}, "seebeck_coefficient_at_that_power_factor_microvolt_per_K": {"300 K": -208, "600 K": -249, "900 K": -258}, "gap_of_these_bands_eV": 5.24}, "ground_state": {"method": "r²SCAN+rVV10", "program": "dft", "energy_above_hull_meV_per_atom": 0, "magnetic_order": "none"}, "notes_on_the_results": {"notes": ["The electrons are so heavy that they may hop rather than move in bands, which the calculation assumes.", "The bands are r²SCAN's, corrected by a fit to HSE06's own levels at 42 k-points. Near the edges the fit misses a point that is left out of it by about 3 meV, on average.", "The bands have a gap of 5.24 eV, against a gap of 3.63 eV in r²SCAN with spin–orbit coupling.", "Within 0.3 eV of their bottom, the conduction bands have minima at Γ (one valley) and at the zone-boundary point k = (0, 0, 0.5) (one valley, 0.04 eV higher). Here k is in the reciprocal axes of the conventional cell. Valleys with a barrier of under 15 meV between them count as one.", "The values without an axis are for grains of all orientations side by side. In so low a symmetry the axes are the conductivity's principal ones, which are found anew at each doping and temperature. It can conduct under 5% as well along the third as it does at best, so the coefficient there is of little use.", "The highest power factor is sought among the dopings of 10¹⁷ to 10²¹ per cm³ that give the coefficient the carriers' own sign, and leave the Fermi level within 0.5 eV of the gap. At 300, 600 and 900 K it is still rising at one of those limits."]}, "run_times": {"this_property": ["r²SCAN single point, 2 runs (13 atoms): 9 s (75 k-points) and 18 s (243 k-points) on 4 vCPUs (AMD EPYC).", "r²SCAN single point with band energies (13 atoms, 75 k-points, bands at 109 k-points): 9 s on 16 vCPUs (AMD EPYC).", "r²SCAN single point with band energies (13 atoms, 75 k-points, bands at 53 k-points): 15 s on 4 vCPUs (AMD EPYC).", "r²SCAN+SOC single point with band energies, 5 runs (13 atoms, 75 k-points): from 10 s (bands at 12 k-points) to 21 s (bands at 77 k-points) on 16 vCPUs (AMD EPYC), summing to 84 s.", "Gaussian-process model of a hybrid's correction to the bands, 3 runs: 1 to 2 s each on 4 vCPUs (AMD EPYC), summing to 4 s.", "HSE06+SOC single point with band energies, 2 runs (13 atoms, 30 k-points, light settings): 49 s (bands at 12 k-points) and 76 s (bands at 18 k-points) on 16 vCPUs (AMD EPYC).", "BoltzTraP2, band interpolation and Boltzmann transport (13 atoms, 11 bands, 215 irreducible k-points): 4 s on 4 vCPUs (AMD EPYC).", "BoltzTraP2, band interpolation and search for valleys (13 atoms, 11 bands, 215 irreducible k-points): 2 s on 4 vCPUs (AMD EPYC).", "Together these used 62 vCPU-minutes."]}}